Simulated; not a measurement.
{"formula": "BaY2S3", "space_group": "P-3m1", "property": "surface energy and work function", "of": {"face": "(0 0 0 1)", "termination": "half a plane of Ba, with S at 2.09 Å beneath it as cut"}, "method": {"name": "r²SCAN on a slab", "program": "dft", "known_error": "In our r²SCAN tests, work functions were 0.2 eV too low on average and up to 0.7 (37 faces of 16 crystals), and five elements' mean surface energies within 21% of measurement; compounds' are untested."}, "notes": ["The surface stress is rough: in our test on one face of a metal, it went from 0.8 to 1.9 N/m with the mesh and the thickness.", "The cut leaves half of one plane on each side, and a face that ends in a whole plane can have very different values.", "The cut breaks 21.3 Ba–S (3.13 Å) bonds per nm², for the two new faces together.", "The slab is bare and stoichiometric. A learned potential (PET-OMat) chose its cut and starting positions, from which r²SCAN relaxed it. A reconstruction may have been missed, and no other thickness was tried."], "caution": "Some of these results are doubtful; see the notes after them.", "values": {"surface_energy_J_per_m2": 0.84, "work_function_eV": 2.6, "tensile_surface_stress_averaged_over_directions_N_per_m": 1.1, "outer_atoms_move_out_from_slab_middle_A": {"Ba": -0.14}}, "structure": {"cell": {"a": 4.032, "c": 10.316}, "sites": [["Ba", "1a", 0, 0, 0], ["Y", "2d", "1/3", "2/3", 0.35], ["S", "1b", 0, 0, 0.5], ["S", "2d", "1/3", "2/3", 0.7978]], "relaxed_in": "r²SCAN", "starting_structure": "a calculated one from the Open Quantum Materials Database", "slab": {"atoms": 24, "thickness_A": 20.6, "surface_cell": {"a": 4.03, "b": 6.98, "gamma": 90.0}}}, "ground_state": {"method": "r²SCAN", "program": "dft", "energy_above_hull_meV_per_atom": 19, "magnetic_order": "none"}, "notes_on_the_results": {"notes": ["Those differ slightly, which adds to the error of any difference between the runs, and can by itself fail a check."]}, "run_times": {"this_property": ["The learned potential PET-OMat, first guess at the structure, which DFT may not use (6 atoms): 9 s on 4 vCPUs (AMD EPYC).", "The learned potential PET-OMat, screening and relaxations of candidate slabs, 3 runs (at most 112 atoms): from 23 s (1 face) to 1.9 min (13 faces) on 16 vCPUs, summing to 2.9 min.", "r²SCAN relaxation in a fixed cell, 4 runs (cell with vacuum): from 42 s (30 atoms, 27 k-points, 6 steps) to 92 s (48 atoms, 20 k-points, 6 steps) on 16 vCPUs (Intel Xeon), summing to 4.6 min.", "r²SCAN single point, 5 runs: from 33 s (12 atoms, 784 k-points) to 85 s (30 atoms, 70 k-points, cell with vacuum) on 16 vCPUs, summing to 4.9 min.", "r²SCAN single point, 2 runs (6 atoms): 51 s (1,596 k-points) and 52 s (1,610 k-points) on 4 vCPUs (AMD EPYC).", "r²SCAN single point (24 atoms, 112 k-points, cell with vacuum): 67 s on 16 vCPUs (Intel Xeon).", "Together these used 3.7 vCPU-hours.", "These runs were for 4 cuts of its faces together."]}}